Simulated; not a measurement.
{"material": "amorphous SiO₂/largely crystalline HfO₂ with an oxide layer of Tc", "family": "dipole layers between amorphous silica and largely crystalline hafnia", "design": {"dopant": "Tc", "codopant": null, "share": 50}, "added_cations_1e14_per_cm2": {"Tc": 7.26}, "method": "Learned potentials made this structure. NEP89 quenched the two films, and PET-MAD relaxed them, and then, with every mass set to 25 u, melted the middle of the stack at 5000 K, held it at 3200 K for 4.5 ps, cooled it to 1400 K in 9 ps and then to 100 K, and relaxed it. r²SCAN at 500 eV (PAW, Γ point, dipole correction) then relaxed it for up to 12 steps, towards 0.12 eV/Å. Atoms tagged 0 stayed where the potentials put them, and those tagged 2 moved as one body. The undoped stacks' and crystalline oxides' values were calculated beforehand in the DFT code, with the same PAW files. A threshold shift is the vacuum step of a blank, which is the same stack with a layer of HfO₂, less this stack's. In trials with Tc alone, no chain of bonds joined the silica to the hafnia in 8 of 11 cells. The shift of such a cell is that of two separate faces with the oxide between them, and not of a bonded gate stack.", "check_against_measurements": "This method missed its check: for six elements, differences between mean shifts were 0.32 V off, where 0.25 was allowed and predicting no change gives 0.44. That supports a large change's direction, and not its size. The other quantities are unchecked. No measured shift was compared for Tc.", "limits": "There is no silicon channel, gate metal or fixed charge, and the layer was put at the interface by hand. The potentials have no explicit long-range electrostatics. PET-MAD's energies favour large dipoles more than r²SCAN's do, so it probably exaggerates differences between layers. The slab's free faces can set its gap. The melt's height is fixed by an assumed volume for each oxide, which the added thickness mostly repeats.", "note": "This is one small glass. Its step scatters from glass to glass by 0.6 to 1.2 V, depending on the layer, so only the mean of many is a prediction. A state's shares are as the DFT code divides it among the atoms, and another division would give other shares.", "zero_of_the_shifts": "The blank only adds HfO₂ to HfO₂, which should shift nothing, yet its vacuum step lies 0.26 ± 0.05 V from that of the stack with no layer, for an unknown cause. So the zero of these shifts is unsure by about that much, and those from the blank were mostly more negative than the measured ones.", "r2SCAN": {"vacuum_step_hafnia_less_silica_eV": -2.022, "slab_gap_eV": 1.317, "highest_filled_state_shares": {"O": 0.96, "Si": 0.0, "Hf": 0.04, "Tc": 0.0}, "lowest_empty_state_shares": {"O": 0.46, "Si": 0.0, "Hf": 0.04, "Tc": 0.5}, "threshold_shift_V": 0.434, "largest_force_left_eV_per_angstrom": 0.171, "dopants": {"Tc": {"effective_coordination_number": 3.93, "oxygen_bond_angstrom": 1.723, "share_of_its_oxygens_on_Si": 0.0, "share_of_its_oxygens_on_Hf": 0.41}}, "Si_O_Si_bridges": 48, "oxygens_on_one_Si": 0, "O_O_bonds": 0}, "structure_from_the_learned_potentials": {"cell_angstrom": [10.5, 10.5, 32.0], "elements": "O Si O O Si O O O O O O O Si Si O O Si Si O O Si O O O O O O Si Si O Si Si O Si Si Si O Si O O O Si Si O O O O O Si Si O O Si Si O O O O O O Si O O O O Si O O O O Si O O O O Hf O O Hf O O O O O O O Hf O O O O O O Hf O O O O Hf O O O Hf Hf O O Hf Hf O O O O O O O O Hf O Hf O Hf Hf O Hf O Hf O Hf O Hf Hf O Hf O O Hf O Hf Hf O O Hf O Hf O O Tc Tc O O O O O O O O Tc O O O O O Tc O O O O O O Tc Tc O O O O Tc O Tc O O", "tags": "111010100010011100000100100111111011000101011111000100100001010010110010122222112211112221212122112212111122211111121222122221212111212122211211111111111111111111111111111111111111", "positions_angstrom": [[4.676, 4.094, 10.053], [1.932, 8.12, 11.749], [10.241, 1.899, 10.838], [10.174, 3.996, 5.045], [6.013, 1.597, 11.611], [6.128, 1.006, 5.523], [5.678, 1.53, 10.016], [4.032, 7.667, 8.146], [0.287, 7.834, 7.361], [8.171, 8.088, 7.711], [5.306, 0.25, 12.227], [9.475, 1.37, 5.436], [5.433, 10.312, 6.418], [3.205, 4.122, 9.334], [9.818, 8.422, 9.681], [8.914, 10.141, 11.359], [9.619, 8.668, 8.111], [2.504, 10.096, 6.679], [2.319, 4.42, 5.424], [2.261, 8.677, 5.877], [0.765, 8.012, 5.817], [6.83, 7.036, 9.733], [1.303, 0.606, 6.306], [10.314, 9.224, 5.206], [8.363, 7.541, 11.742], [5.412, 8.695, 6.1], [7.575, 3.194, 5.347], [2.282, 5.216, 11.698], [4.686, 9.327, 11.713], [2.111, 2.9, 9.666], [6.826, 7.053, 11.348], [8.779, 1.147, 10.799], [10.237, 4.157, 9.625], [4.936, 7.294, 6.842], [5.093, 4.415, 11.613], [0.697, 3.187, 10.498], [6.409, 2.52, 7.65], [6.594, 1.3, 8.711], [6.242, 6.45, 7.29], [2.489, 5.385, 10.076], [8.523, 5.543, 8.269], [9.486, 8.647, 11.252], [10.264, 0.127, 6.09], [8.12, 1.174, 9.296], [1.177, 4.008, 11.838], [3.213, 8.95, 12.376], [6.282, 5.548, 11.77], [5.77, 8.134, 11.954], [9.132, 2.937, 5.754], [0.816, 5.0, 5.678], [6.099, 10.469, 7.9], [2.207, 8.08, 10.147], [6.217, 2.586, 6.024], [9.75, 4.507, 8.143], [1.821, 6.612, 12.323], [9.269, 3.171, 7.358], [0.504, 5.069, 7.276], [4.152, 6.164, 5.966], [0.719, 6.55, 5.113], [4.43, 9.409, 10.108], [3.755, 4.588, 6.196], [3.726, 4.88, 12.358], [2.544, 9.824, 8.271], [3.454, 4.271, 7.76], [0.425, 8.679, 12.032], [7.463, 6.754, 8.282], [5.474, 2.976, 12.257], [7.632, 1.741, 11.784], [3.888, 0.28, 6.276], [4.923, 3.544, 5.698], [3.315, 8.717, 9.161], [9.679, 10.195, 7.553], [1.917, 0.508, 17.865], [2.769, 2.422, 24.935], [0.043, 2.414, 25.129], [4.173, 7.663, 25.425], [2.801, 0.665, 26.886], [8.052, 0.666, 26.886], [10.378, 3.945, 21.559], [3.954, 0.671, 22.972], [0.037, 5.91, 25.134], [8.047, 4.164, 26.9], [9.157, 4.277, 23.183], [6.03, 10.194, 15.536], [3.816, 7.785, 23.265], [8.871, 6.455, 21.156], [9.42, 4.161, 25.425], [2.797, 4.162, 26.895], [0.362, 0.659, 26.944], [1.394, 4.102, 23.042], [2.76, 5.908, 24.938], [1.274, 7.9, 22.595], [8.01, 5.908, 24.939], [7.718, 5.92, 22.871], [8.019, 2.424, 24.939], [0.043, 9.408, 25.126], [6.687, 0.536, 22.994], [0.713, 5.869, 21.592], [1.51, 2.413, 26.517], [8.049, 7.661, 26.89], [1.538, 10.054, 20.813], [5.608, 7.668, 26.955], [2.882, 9.869, 19.33], [5.429, 0.458, 21.363], [3.982, 1.019, 19.844], [1.362, 0.646, 23.096], [4.173, 4.165, 25.424], [6.761, 2.416, 26.522], [5.289, 9.413, 25.133], [2.18, 2.356, 15.634], [9.16, 0.614, 23.285], [8.047, 8.81, 18.962], [8.162, 0.317, 17.148], [3.906, 4.112, 23.353], [6.632, 4.17, 23.147], [0.358, 7.662, 26.95], [5.126, 4.24, 21.695], [5.613, 0.665, 26.947], [9.425, 7.659, 25.422], [5.606, 4.164, 26.954], [7.826, 9.287, 22.871], [4.178, 0.666, 25.421], [2.797, 7.661, 26.892], [6.757, 5.914, 26.525], [5.294, 2.417, 25.132], [7.634, 2.372, 22.854], [5.286, 5.916, 25.138], [2.565, 9.55, 22.702], [2.767, 9.412, 24.936], [2.369, 5.927, 22.877], [10.369, 0.694, 21.58], [6.329, 5.894, 21.331], [1.509, 9.409, 26.517], [6.442, 9.181, 21.305], [8.019, 9.412, 24.938], [2.517, 2.428, 22.758], [0.355, 4.16, 26.951], [9.43, 0.661, 25.42], [6.759, 9.413, 26.519], [9.898, 4.413, 19.634], [4.485, 7.97, 15.763], [1.505, 5.908, 26.521], [9.159, 7.566, 23.332], [5.169, 7.543, 21.651], [3.783, 5.925, 21.542], [9.663, 0.522, 19.527], [3.952, 2.784, 19.08], [4.604, 9.595, 16.186], [0.255, 7.842, 19.842], [0.583, 10.438, 15.201], [2.26, 5.722, 19.4], [9.147, 8.346, 14.488], [2.425, 3.213, 18.551], [9.42, 9.251, 21.531], [9.011, 2.349, 21.416], [4.725, 2.211, 17.7], [10.486, 8.666, 15.446], [4.921, 4.191, 19.452], [6.576, 7.609, 23.205], [4.564, 9.744, 17.963], [7.87, 3.072, 18.151], [2.437, 8.168, 18.197], [8.722, 4.53, 18.27], [3.248, 10.43, 15.54], [7.623, 5.767, 18.585], [1.045, 2.348, 21.247], [1.231, 7.608, 15.064], [3.717, 5.77, 17.129], [6.083, 2.408, 21.448], [10.279, 7.515, 21.393], [1.264, 1.18, 16.363], [9.539, 4.863, 16.826], [10.091, 8.472, 17.067], [3.54, 3.014, 21.121], [10.389, 1.972, 16.863], [3.327, 6.648, 18.498], [4.715, 7.149, 19.42], [8.151, 10.474, 18.792], [3.915, 9.236, 21.052], [6.757, 0.661, 19.602]]}, "structure_after_r2SCAN": {"cell_angstrom": [10.5, 10.5, 32.0], "elements": "O Si O O Si O O O O O O O Si Si O O Si Si O O Si O O O O O O Si Si O Si Si O Si Si Si O Si O O O Si Si O O O O O Si Si O O Si Si O O O O O O Si O O O O Si O O O O Si O O O O Hf O O Hf O O O O O O O Hf O O O O O O Hf O O O O Hf O O O Hf Hf O O Hf Hf O O O O O O O O Hf O Hf O Hf Hf O Hf O Hf O Hf O Hf Hf O Hf O O Hf O Hf Hf O O Hf O Hf O O Tc Tc O O O O O O O O Tc O O O O O Tc O O O O O O Tc Tc O O O O Tc O Tc O O", "tags": "111010100010011100000100100111111011000101011111000100100001010010110010122222112211112221212122112212111122211111121222122221212111212122211211111111111111111111111111111111111111", "positions_angstrom": [[4.67, 4.1, 10.056], [1.929, 8.129, 11.742], [10.239, 1.907, 10.85], [10.174, 3.996, 5.045], [6.013, 1.598, 11.61], [6.128, 1.006, 5.523], [5.679, 1.532, 10.018], [4.032, 7.667, 8.146], [0.287, 7.834, 7.361], [8.171, 8.088, 7.711], [5.304, 0.251, 12.23], [9.475, 1.37, 5.436], [5.433, 10.312, 6.418], [3.201, 4.126, 9.332], [9.809, 8.405, 9.678], [8.91, 10.145, 11.333], [9.619, 8.668, 8.111], [2.504, 10.096, 6.679], [2.319, 4.42, 5.424], [2.261, 8.677, 5.877], [0.765, 8.012, 5.817], [6.838, 7.044, 9.736], [1.303, 0.606, 6.306], [10.314, 9.224, 5.206], [8.355, 7.552, 11.762], [5.412, 8.695, 6.1], [7.575, 3.194, 5.347], [2.281, 5.225, 11.699], [4.682, 9.329, 11.702], [2.107, 2.909, 9.671], [6.825, 7.054, 11.348], [8.779, 1.154, 10.79], [10.233, 4.163, 9.629], [4.936, 7.294, 6.842], [5.091, 4.417, 11.612], [0.695, 3.194, 10.5], [6.409, 2.52, 7.65], [6.594, 1.3, 8.711], [6.242, 6.45, 7.29], [2.491, 5.393, 10.08], [8.523, 5.543, 8.269], [9.477, 8.648, 11.241], [10.264, 0.127, 6.09], [8.12, 1.185, 9.291], [1.175, 4.018, 11.842], [3.207, 8.969, 12.362], [6.28, 5.549, 11.764], [5.761, 8.132, 11.943], [9.132, 2.937, 5.754], [0.816, 5.0, 5.678], [6.099, 10.469, 7.9], [2.217, 8.07, 10.145], [6.217, 2.586, 6.024], [9.75, 4.507, 8.143], [1.829, 6.624, 12.332], [9.269, 3.171, 7.358], [0.504, 5.069, 7.276], [4.152, 6.164, 5.966], [0.719, 6.55, 5.113], [4.434, 9.412, 10.1], [3.755, 4.588, 6.196], [3.724, 4.882, 12.361], [2.544, 9.824, 8.271], [3.454, 4.271, 7.76], [0.419, 8.683, 12.005], [7.463, 6.754, 8.282], [5.468, 2.976, 12.256], [7.631, 1.742, 11.782], [3.888, 0.28, 6.276], [4.923, 3.544, 5.698], [3.316, 8.716, 9.156], [9.679, 10.195, 7.553], [1.982, 1.399, 17.948], [2.91, 3.298, 24.928], [0.184, 3.29, 25.123], [4.314, 8.539, 25.418], [2.942, 1.541, 26.879], [8.194, 1.541, 26.88], [10.539, 4.814, 21.524], [4.104, 1.549, 22.977], [0.178, 6.786, 25.128], [8.188, 5.04, 26.894], [9.297, 5.157, 23.15], [5.796, 11.752, 15.431], [3.96, 8.657, 23.255], [9.033, 7.317, 21.112], [9.561, 5.036, 25.419], [2.938, 5.038, 26.889], [0.503, 1.535, 26.938], [1.541, 4.972, 23.026], [2.901, 6.784, 24.931], [1.414, 8.78, 22.581], [8.151, 6.784, 24.933], [7.856, 6.783, 22.874], [8.16, 3.3, 24.933], [0.184, 10.284, 25.12], [6.837, 1.425, 23.003], [0.871, 6.752, 21.592], [1.651, 3.289, 26.511], [8.19, 8.537, 26.884], [1.712, 10.941, 20.816], [5.749, 8.544, 26.948], [3.05, 10.763, 19.327], [5.591, 1.348, 21.37], [4.166, 1.89, 19.832], [1.506, 1.52, 23.1], [4.314, 5.04, 25.418], [6.902, 3.292, 26.516], [5.43, 10.289, 25.127], [2.198, 3.297, 15.751], [9.307, 1.486, 23.266], [8.179, 9.661, 18.959], [8.289, 1.145, 17.119], [4.044, 5.014, 23.34], [6.765, 5.047, 23.156], [0.499, 8.538, 26.943], [5.279, 5.117, 21.681], [5.754, 1.54, 26.941], [9.566, 8.535, 25.416], [5.747, 5.04, 26.947], [7.972, 10.177, 22.876], [4.32, 1.542, 25.415], [2.938, 8.537, 26.886], [6.898, 6.789, 26.519], [5.435, 3.293, 25.126], [7.797, 3.262, 22.844], [5.427, 6.792, 25.132], [2.722, 10.434, 22.694], [2.908, 10.288, 24.93], [2.534, 6.797, 22.869], [10.538, 1.582, 21.562], [6.49, 6.778, 21.334], [1.65, 10.285, 26.511], [6.619, 10.074, 21.315], [8.16, 10.288, 24.931], [2.665, 3.304, 22.757], [0.496, 5.036, 26.945], [9.571, 1.536, 25.413], [6.9, 10.289, 26.513], [10.059, 5.294, 19.614], [4.85, 9.199, 15.418], [1.646, 6.784, 26.515], [9.309, 8.421, 23.306], [5.326, 8.429, 21.645], [3.932, 6.809, 21.522], [9.778, 1.368, 19.522], [4.12, 3.664, 19.073], [4.606, 10.741, 16.039], [0.424, 8.725, 19.865], [0.412, 11.486, 15.334], [2.523, 6.54, 19.27], [9.194, 9.338, 14.371], [2.571, 4.065, 18.598], [9.611, 10.111, 21.55], [9.18, 3.225, 21.408], [4.848, 3.104, 17.669], [10.525, 9.636, 15.342], [5.071, 5.094, 19.446], [6.729, 8.488, 23.204], [4.629, 10.68, 17.822], [7.983, 4.014, 18.135], [2.588, 9.057, 18.243], [8.899, 5.432, 18.222], [3.022, 11.295, 15.596], [7.86, 6.725, 18.496], [1.212, 3.221, 21.233], [1.34, 8.766, 14.786], [4.024, 6.884, 17.015], [6.267, 3.293, 21.432], [10.404, 8.384, 21.404], [1.284, 2.127, 16.492], [9.737, 5.702, 16.784], [10.204, 9.158, 16.915], [3.716, 3.867, 21.127], [10.49, 2.958, 17.122], [3.56, 7.574, 18.462], [4.91, 8.102, 19.436], [8.275, 11.32, 18.766], [4.088, 10.128, 21.059], [6.899, 1.526, 19.589]]}, "run_times": ["melt and quench of 2 cells with the learned potential PET-MAD, 64 runs (180 atoms): 2,883 to 8,793 s each on 4 vCPUs (AMD EPYC, Intel Xeon).", "r²SCAN relaxation, 114 runs (180 atoms): 167 to 1,161 s each on 16 vCPUs (AMD EPYC, Intel Xeon).", "HSE06 single point, 4 runs (180 atoms): 916 to 1,909 s each on 16 vCPUs (AMD EPYC, Intel Xeon).", "r²SCAN relaxation (180 atoms): 895 s on 16 vCPUs (AMD EPYC)."]}